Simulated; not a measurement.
{"formula": "Mn5Ti(PO4)6", "space_group": "P1", "property": "magnetic ground state among collinear orders", "method": {"name": "r²SCAN+U (U = 1.7 eV on Mn and 1.4 eV on Ti)", "program": "dft", "known_error": "On oxides and halides with a U in our tests, it told rightly whether a magnet has a net moment or is an antiferromagnet in 158 of 184, missed measured ordered moments by 0.3 μB on average, and gave an order to 10 of 11 that really have none. Its competing phases and elements may have used any of our builds. Put on one zero, their energies agreed within 0.13 meV per atom in nine of ten, but about one magnetic run in fifty ended in another state."}, "notes": ["The moments are spins alone, and a site's is that within a sphere whose radius is about 0.4 of its atom's shortest bond.", "A label such as Mn5 counts that element's sites, in the structure's order.", "In our tests on oxides of divalent Mn or Ni, the gap in r²SCAN with a U was mostly too narrow, by up to 1.8 eV.", "With a U, an order of the d orbitals can distort a crystal far more than it really does."], "caution": "Some of these results are doubtful; see the notes after them.", "values": {"magnetic_order": "ferrimagnetic", "kind_of_order_is_decided_in_this_method": true, "net_moment_μB_per_formula_unit": 13.0, "magnetisation_T": 0.35, "site_moments_μB": {"Mn5": 2.69, "Mn1": 4.23, "Mn3": -3.3, "Mn2": 3.32, "Mn4": 4.23, "O15": -0.05, "O9": 0.04}, "list_of_orders": [{"order": "the ground state's order (spins opposed in all of the Mn1–Mn3 pairs at 3.01 Å, none of the Mn2–Mn4 pairs at 3.04 Å, all of the Mn2–Mn3 pairs at 4.44 Å and none of the Mn4–Mn5 pairs at 4.91 Å)", "energy_meV_per_magnetic_atom": -1.5}, {"order": "spins opposed in all of the Mn1–Mn3 pairs at 3.01 Å, all of the Mn2–Mn4 pairs at 3.04 Å, all of the Mn2–Mn3 pairs at 4.44 Å and all of the Mn4–Mn5 pairs at 4.91 Å", "energy_meV_per_magnetic_atom": -0.8}, {"order": "parallel spins", "energy_meV_per_magnetic_atom": 0}]}, "structure": {"cell": {"a": 8.373, "b": 8.446, "c": 8.545, "alpha": 119.58, "beta": 118.69, "gamma": 90}, "sites": [["Mn", "1a", 0, 0, 0], ["Mn", "1a", 0.0652, 0.3504, 0.7041], ["Mn", "1a", 0.4298, 0.1433, 0.2924], ["Mn", "1a", 0.4994, 0.4967, 0.994], ["Mn", "1a", 0.5687, 0.8532, 0.7124], ["Ti", "1a", 0.9336, 0.6379, 0.2864], ["P", "1a", 0.241, 0.7403, 0.78], ["P", "1a", 0.2524, 0.0391, 0.5031], ["P", "1a", 0.267, 0.4626, 0.2202], ["P", "1a", 0.7413, 0.2386, 0.1962], ["P", "1a", 0.7455, 0.9572, 0.4983], ["P", "1a", 0.7487, 0.5419, 0.7929], ["O", "1a", 0.0711, 0.667, 0.5518], ["O", "1a", 0.0732, 0.8801, 0.3917], ["O", "1a", 0.0784, 0.5039, 0.1877], ["O", "1a", 0.2073, 0.8984, 0.9403], ["O", "1a", 0.2361, 0.0475, 0.32], ["O", "1a", 0.2424, 0.268, 0.1962], ["O", "1a", 0.2584, 0.5739, 0.811], ["O", "1a", 0.2614, 0.2327, 0.6757], ["O", "1a", 0.2918, 0.4455, 0.0486], ["O", "1a", 0.4306, 0.8069, 0.8115], ["O", "1a", 0.4346, 0.0013, 0.6258], ["O", "1a", 0.4389, 0.6224, 0.4413], ["O", "1a", 0.5571, 0.1875, 0.1779], ["O", "1a", 0.5636, 0.9874, 0.3662], ["O", "1a", 0.5684, 0.3861, 0.5947], ["O", "1a", 0.7346, 0.4059, 0.1647], ["O", "1a", 0.7429, 0.7611, 0.3341], ["O", "1a", 0.7478, 0.577, 0.9894], ["O", "1a", 0.7499, 0.0717, 0.007], ["O", "1a", 0.7535, 0.94, 0.6754], ["O", "1a", 0.76, 0.7385, 0.8157], ["O", "1a", 0.9229, 0.2851, 0.3974], ["O", "1a", 0.9279, 0.1181, 0.6262], ["O", "1a", 0.9342, 0.5078, 0.813]], "relaxed_in": "r²SCAN+U (U = 1.7 eV on Mn and 1.4 eV on Ti)", "starting_structure": "a calculated one from the Materials Project"}, "ground_state": {"method": "r²SCAN+U", "program": "dft", "energy_above_hull_meV_per_atom": 37}, "notes_on_the_results": {"notes": ["By their coarse meshes of k-points, the list's energies can be several meV off.", "The crystal's relaxation began in space group R3 with 36 atoms in the primitive cell, and didn't keep that symmetry.", "Spins are opposed in all of the Mn1–Mn3 pairs at 3.01 Å and in none of the Mn1–Mn5 pairs at 3.01 Å.", "This is the lowest state found from 43 collinear starts. The list's distances and energies, per Mn, are from rougher runs with fewer k-points, on the structure relaxed from parallel spins. With the full k-points, and relaxed only where that promised a gain, this state lies 1.5 meV per Mn below parallel spins. Relaxing this order promised next to no gain, so its structure is the one to which the parallel start relaxed. The list leaves out further states, from +1.0 up.", "The electrons with a U may settle in several states, and this is the lowest that a search found in this cell. The orbitals with a U have less symmetry than the starting structure, and the atoms were free to follow. A run that starts from free atoms' orbitals, with high parallel spins, ends instead in a metal. That lies 4 meV per atom above the lowest state that a search of the orbitals finds, with both on a starting guess that a learned potential had relaxed and DFT hadn't."]}}